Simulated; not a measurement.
{"material": "amorphous Al₄₇Y₂₆Si₁₄B₁₃ oxynitride with 32% N", "nominal_atomic_percent": {"Al": 19.97, "B": 5.52, "N": 18.4, "O": 39.11, "Si": 5.95, "Y": 11.05}, "how_its_cells_were_made": "The learned potential PET-MAD-S 1.6 cooled 6 melts of about 100 atoms (starting temperature 4000 to 4200 K) at 110 to 120 K/ps, with its pressure corrected to DFT's, to 45% of their starting temperature, and then to 300 K in a few ps. VASP, in r²SCAN+rVV10 without spin, then relaxed each glass's atoms and volume at 0 K. Springs kept the hot anions from pairing. So fast a quench leaves more disorder than a real glass has, and the composition may really crystallise or unmix.", "caution": "Some of these results are doubtful; see the notes after them.", "cell": "Number 6 of 6. One cell's values scatter about the glass's.", "atoms_in_the_cell": {"Al": 19, "B": 6, "N": 18, "O": 39, "Si": 6, "Y": 11}, "structure": {"method": "A learned potential's quench, last relaxed in r²SCAN+rVV10 by our DFT code.", "cubic_cell_side_angstrom": 10.505, "positions_angstrom": {"Al": [[6.17, 9.11, 0.6], [8.95, 1.17, 5.56], [5.83, 7.69, 8.46], [0.55, 2.0, 7.33], [9.48, 9.09, 1.23], [4.02, 4.05, 10.5], [8.27, 6.8, 10.31], [0.76, 7.05, 8.93], [9.59, 6.96, 6.32], [8.13, 1.87, 9.61], [4.31, 6.39, 2.24], [5.22, 1.25, 9.92], [6.34, 1.97, 1.73], [3.56, 8.19, 0.52], [1.43, 0.11, 5.22], [4.91, 1.08, 4.48], [8.14, 3.75, 7.32], [0.41, 9.48, 7.21], [6.86, 9.12, 5.96]], "B": [[1.49, 9.27, 0.13], [8.05, 9.36, 9.28], [1.24, 4.36, 7.83], [5.85, 5.87, 10.31], [7.5, 6.26, 5.98], [10.17, 0.32, 9.59]], "N": [[3.95, 0.11, 3.22], [7.93, 7.66, 5.72], [8.0, 8.68, 0.09], [4.08, 5.21, 3.65], [1.58, 1.5, 2.12], [3.52, 4.78, 6.36], [6.53, 1.42, 8.7], [4.93, 0.74, 6.36], [2.54, 9.66, 1.02], [5.19, 8.17, 1.84], [0.2, 9.88, 0.1], [1.4, 3.08, 8.49], [1.78, 5.56, 8.56], [8.53, 5.38, 6.52], [10.37, 7.89, 7.63], [6.74, 2.95, 6.39], [6.71, 6.35, 9.41], [4.89, 5.52, 0.65]], "O": [[8.16, 5.1, 3.69], [2.4, 3.69, 0.6], [5.78, 0.29, 0.79], [6.22, 1.71, 3.47], [7.52, 0.3, 6.19], [3.69, 8.09, 3.9], [9.5, 3.91, 1.69], [5.42, 8.52, 6.86], [8.56, 3.54, 9.05], [9.4, 2.35, 6.82], [4.14, 4.13, 8.76], [6.75, 3.76, 2.11], [7.94, 6.1, 1.41], [9.92, 6.29, 9.9], [4.9, 8.68, 9.74], [6.06, 9.2, 4.29], [0.56, 0.4, 8.36], [4.21, 6.79, 8.02], [2.76, 6.94, 1.55], [1.44, 9.82, 3.65], [7.85, 1.77, 0.84], [4.84, 2.57, 0.63], [7.27, 8.89, 8.3], [1.73, 1.65, 6.03], [10.12, 1.71, 10.16], [1.94, 8.26, 9.74], [8.86, 9.95, 2.6], [2.2, 6.55, 5.13], [4.07, 2.64, 4.64], [8.8, 0.06, 9.13], [9.34, 2.17, 4.18], [3.67, 1.02, 9.06], [10.19, 6.74, 4.6], [6.24, 5.86, 5.6], [2.07, 9.51, 6.47], [10.17, 7.71, 2.04], [0.6, 4.45, 6.66], [10.23, 10.42, 5.8], [1.61, 4.18, 4.08]], "Si": [[4.79, 9.1, 3.26], [8.1, 4.64, 2.12], [3.39, 5.39, 7.96], [2.77, 5.07, 4.84], [2.4, 0.07, 2.49], [6.41, 1.41, 7.0]], "Y": [[3.63, 2.62, 6.92], [9.99, 4.32, 4.82], [2.96, 3.11, 2.75], [1.46, 7.55, 3.33], [8.47, 7.49, 3.44], [6.05, 3.93, 4.42], [1.93, 1.6, 10.32], [0.01, 4.18, 10.18], [4.4, 6.98, 5.62], [3.83, 9.79, 7.71], [9.64, 1.46, 2.15]]}}, "density": {"method": "The volume that VASP's r²SCAN+rVV10 gave after the learned potential's quench.", "known_error": "It was 4% from the measured density (root mean square) in 45 oxide glasses and dense films.", "g_per_cm3": 3.72}, "thermal_conductivity": {"method": "Calculated by the harmonic theory of Allen and Feldman, in r²SCAN+rVV10 without spin, by our plane-wave PAW DFT code. That relaxed the cell's atoms again at its volume, to 0.003 eV/Å, and found its force constants by perturbation theory, at 500 eV and Γ. They were interpolated to 4×4×4 wavevectors, with the long-ranged forces of the Born charges. A mode's diffusivity sums its couplings to the others by the heat flux, and we gave that sum's delta function a Gaussian's standard deviation of 1.5 meV, which is four spacings of the lower half of the modes. The modes have Bose–Einstein statistics, and the structure is frozen at every temperature. Anharmonicity, the long free paths of sound waves, any electrons' heat and a film's interfaces are left out.", "known_error": "It usually reads low, and it failed its check on films. For about 55 bulk oxide glasses at room temperature, it gave a median 0.8 of the measured value, and 0.65 to 1.1 for eight in ten. About a quarter of those were measured as diffusivities, which we multiplied by our own heat capacities. For 19 oxide and nitride films the median was 0.8 too, but that range was 0.5 to 1.6, and it predicted the changes between one laboratory's films no better than assuming none. In–Zn and In–Ga–Zn oxides read 0.45 to 0.75, and no oxide of Hf or Zr could be checked. Other temperatures are nearly unchecked, and the cold values can be much lower still, as Si₃N₄'s was at 100 K.", "at_300_k_w_per_m_k": 0.931, "along_x_y_and_z_at_300_k_w_per_m_k": [0.886, 0.945, 0.962], "by_temperature_w_per_m_k": {"100 K": 0.414, "150 K": 0.609, "200 K": 0.753, "250 K": 0.856, "300 K": 0.931, "400 K": 1.03, "500 K": 1.08, "600 K": 1.12}}, "dielectric_response": {"method": "Perturbation theory in r²SCAN+rVV10 by our DFT code, on a shifted 2×2×2 mesh, with the ions' part from the harmonic modes at Γ. One soft mode can dominate that part in a cell.", "known_error": "These weren't themselves checked against measurements. In 356 oxide cells both constants were a median 2% above those of a method in VASP, whose static constant erred by about 25% against measured oxides. That one was 1.6 to 1.8 times too high for five of nine films with much La or Zr, and only 0.4 to 0.6 of the four highest measured constants, those of Nb₂O₅, SrTa₂O₆, LaLuO₃ and a bismuth borate.", "electronic_dielectric_constant": 3.58, "static_dielectric_constant": 12.2, "mean_born_charges_e": {"Al": 2.76, "B": 2.02, "N": -2.34, "O": -2.07, "Si": 2.99, "Y": 3.66}}, "notes_on_the_results": {"caution": ["In this cell, as last relaxed in r²SCAN+rVV10 by our DFT code, boron has only two neighbours within 2 Å at 1 of 6 sites. The learned potential's fast quench often leaves such atoms, which a real glass needn't have. In r²SCAN+rVV10, cells with them typically have a harmonic mode at 1,800 to 2,100 cm⁻¹, which cells without them lack."]}, "run_times": ["r²SCAN+rVV10 relaxation, perturbation theory with a field and Allen–Feldman sums in our DFT code (99 atoms): 350 s on 16 vCPUs (AMD EPYC)."]}